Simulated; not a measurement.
{"formula": "MgPtAu4", "space_group": "C2/c", "property": "orbital make-up of the electronic states", "method": {"name": "r²SCAN, with Löwdin's projections of the states", "program": "our DFT code", "known_error": "In our tests on 61 crystals, our DFT code and VASP agreed within 0.05 eV on a centre and 1 point on a share nine times in ten, but another choice of orbitals often changes a share by 10 to 60% of itself, and typically moves a centre by 0.1 eV, or by 0.3 for an early metal's d and 0.7 for a metal's p."}, "notes": ["Our DFT code projects the states on free atoms' orbitals, made orthogonal by Löwdin's method, and our own script averages over energy, so counts and shares are approximate.", "A shell's centre is the mean energy of the middle 80% of its filled states, over all its element's atoms, and its marks are the means around their 10% and 90% points. Its count includes its share of the bonds, so a formally empty shell has one too.", "Energies are from the Fermi level, and states are counted down to −12 eV. A shell may have gaps between its marks, so its centre is a mean and needn't be a level. Weight in a distant band can pull a mark far out, and the centre too.", "Densities of states are of both spins, and are converged to about 5%, except beside narrow peaks and in dips. Those at the Fermi level are averaged over about 0.1 eV, so beside a steep edge they take in its tail.", "These states are calculated without spin–orbit coupling, which would split Au 5d and Pt 5d."], "caution": "Some of these results are doubtful; see the notes after them.", "values": {"filled_shells": {"Pt 5d": {"electrons_per_atom": 9.3, "centre_eV": -2.64, "lower_mark_eV": -5.6, "upper_mark_eV": -1.0}, "Au 5d": {"electrons_per_atom": 9.8, "centre_eV": -4.6, "lower_mark_eV": -6.4, "upper_mark_eV": -2.4}}, "states_at_the_fermi_level_per_eV_per_atom": 0.34, "mean_states_per_eV_per_atom_in_ranges_from_the_fermi_level": {"−1.5 to 0 eV": 0.51, "−0.3 to 0 eV": 0.37, "0 to 0.3 eV": 0.32, "0 to 1.5 eV": 0.29}, "shares_at_the_fermi_level_percent": {"Pt 5d": 20, "Au 5d": 19, "the rest": 61}, "states_at_the_fermi_level_per_eV_per_atom_of_its_element": {"Pt 5d": 0.41, "Au 5d": 0.098}}, "structure": {"cell": {"a": 8.642, "b": 5.019, "c": 9.796, "beta": 106.96}, "sites": [["Mg", "4c", 0.25, 0.25, 0], ["Pt", "4e", 0, 0.5829, 0.25], ["Au", "8f", 0.0824, 0.2535, 0.5004], ["Au", "8f", 0.1665, 0.0782, 0.25]], "relaxed_in": "r²SCAN", "starting_structure": "a calculated one from the Alexandria database"}, "ground_state": {"method": "r²SCAN", "program": "our DFT code", "energy_above_hull_meV_per_atom": 77, "magnetic_order": "none"}, "notes_on_the_results": {"notes": ["Within 1.5 eV of the Fermi level the density of states, per eV and atom and averaged over about 0.1 eV, is highest (0.87) at −1.25 eV. Within 1.5 eV of the Fermi level it is lowest (0.26) at +1.45 eV.", "The rest of the states lies in shells that aren't named, such as most elements' outer s, or in no orbital, as between the atoms. At the Fermi level it is so large that the named shells are a poor description. Most metals' empty p shells aren't projected on, so their neighbours' counts and shares take in part of that weight."]}, "run_times": {"this_property": ["Our DFT code, r²SCAN single point with density of states (12 atoms, 256 k-points, 1,575-point k-mesh for the density of states): 37 s on 16 vCPUs (AMD EPYC)."]}}